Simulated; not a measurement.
{"formula": "Sc6Pd5Ga", "space_group": "Cmmm", "property": "optical response and colour of a metal", "method": {"name": "r²SCAN", "program": "dft", "known_error": "In our tests on 21 metals, its reflectance near 633 nm missed the measured one by 4 percentage points in the median, but by 19 to 28 in copper, TiN and AuAl₂, and in an earlier test by 38 in VN."}, "notes": ["The spectrum is that of independent particles, without local fields or spin–orbit coupling. The free electrons' damping isn't calculated, but taken as 0.1 eV. The transitions between bands are smeared by 0.1 eV, and their lifetimes, which would smooth peaks and dips, are left out.", "A reflectance is a flat surface's at normal incidence, and the colour is that of its mirror reflection in daylight. They and ε are means over polarisations. The film is free-standing and has that mean ε, and the sunlight is AM1.5G. The sphere is far smaller than the wavelength, and a value for a range is a mean over photon energy. The dip is the lowest clear local minimum from 390 to 750 nm, and its place is only rough.", "The lowest plasmon is taken as the first energy at which ε₁ rises through zero with an ε₂ under 2, or under 5 if that zero is sharp. The strongest peak of energy loss can lie far higher. Over 8 eV ε₁ often grazes zero, so the plasmon can be many eV wide, and another zero could have counted. Its energy hasn't been tested against measurement."], "values": {"unscreened_plasma_energy_of_free_electrons_eV": 4.95, "least_unscreened_plasma_energy_over_polarisations_eV": 4.63, "polarisation_of_plasmon_and_onset": "along a", "lowest_plasmon_eV": 11.93, "interband_onset_eV": null, "reflectance_percent": {"450 nm": 25, "550 nm": 37, "633 nm": 53, "650 nm": 56}, "permittivity_at_633_nm": {"ε1": -4.3, "ε2": 6.6}, "dip_in_reflectance": {"wavelength_nm": 460, "reflectance_percent": 25}, "interband_ε2": {"0.5 eV": 59, "0.75 eV": 34, "1 eV": 17, "1.25 eV": 9.7, "1.5 eV": 8.2, "2 eV": 6.1, "3 eV": 6.0, "5 eV": 14}, "plasmonic_quality_−ε1/ε2_at_633_nm": 0.65, "colour_CIELAB": {"L*": 69, "a*": 9, "b*": 19, "C*": 20}, "sunlight_absorbed_by_an_opaque_piece_percent": 40, "daylight_through_a_10_nm_film_percent": 55, "width_of_hyperbolic_range_eV": 0.0, "absorption_of_a_small_sphere_in_water_um2_per_um3": {"400 to 700 nm": 28, "700 to 1350 nm": 7.4}, "mean_interband_ε2_from_800_to_2500_nm": 22}, "structure": {"cell": {"a": 4.681, "b": 14.03, "c": 6.594}, "sites": [["Sc", "4k", 0, 0, 0.2456], ["Sc", "8n", 0, 0.3316, 0.2501], ["Pd", "2b", 0.5, 0, 0], ["Pd", "4i", 0, 0.1684, 0], ["Pd", "4j", 0, 0.1601, 0.5], ["Ga", "2c", 0.5, 0, 0.5]], "relaxed_in": "r²SCAN", "starting_structure": "a calculated one from the Alexandria database"}, "ground_state": {"method": "r²SCAN", "program": "dft", "energy_above_hull_meV_per_atom": 6, "magnetic_order": "none"}, "notes_on_the_results": {"notes": ["The free electrons' plasma energy is 4.95 eV (5.3 along a, 4.6 along b and 4.9 along c). The plasmon is given for light polarised along a, where the crystal conducts best. That polarisation's ε₁ first rises through zero at 2.30 eV, but with an ε₂ of 5.8 that is too damped to count as a plasmon. The lowest zero that is sharp, or has little loss, is the plasmon at 11.93 eV.", "Up to 8 eV, the mean ε₂ of the transitions between bands has a local peak of 15 at 4.7 eV. For light polarised along a, the ε₂ of the transitions between bands is already over 1 at 0.3 eV, the lowest energy that is looked at, so no onset is given. A clear window, in which it stays under 1 just above the plasmon, is looked for only where the plasmon lies under 5 eV.", "At 633 nm, depending on the polarisation, it reflects 51% along a, 53% along b and 56% along c, a contrast of 4 points by the unrounded values.", "Between 0.5 and 5 eV, a small sphere of it in water absorbs with its most prominent peak at 2.10 eV, where its cross-section for each volume is 36 μm² per μm³ and ε is −2.3 + 5.8i for the polarisation that absorbs most. The sphere's plasmon needs ε₁ near −3.5 and a small ε₂.", "From 2.31 eV to 2.46 eV, ε₁ is negative for one polarisation and positive for another, and that is the widest of several such stretches. But to count as hyperbolic it has to be larger in size than ε₂ in both, and no such range is 0.05 eV wide. Within that stretch it comes nearest at 2.41 eV, where ε is 0.45 + 5.6i along a, 0.53 + 5.6i along b and −0.48 + 5.6i along c."]}, "run_times": {"this_property": ["r²SCAN single point with independent-particle optics (12 atoms, 270 k-points, 135-point k-mesh for the optics, 206 bands, k·p interpolation between the k-points): 2.8 min on 4 vCPUs (AMD EPYC)."]}}